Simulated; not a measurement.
{"formula": "CeNi2Al3", "space_group": "P6/mmm", "property": "sound speeds, the Debye temperature, and rough estimates of the thermal conductivity", "method": {"name": "Christoffel's equation for sound, starting from the crystal as relaxed in vdW-DF2", "program": "VASP 6.6.1", "run_in": "vdW-DF2", "by_quantity": ["Debye temperature, longitudinal speed of sound, transverse speed of sound: vdW-DF2, from the elastic constants"], "in_general": "The elastic constants, from strained cells in the ground state's own method, give the speeds and the Debye temperature. Cahill's model gives the conductivity of a glass, and Slack's formula a rough one for the crystal, with no scattering calculated and the anharmonicity guessed from Poisson's ratio. In our test on 51 measured crystals, with r²SCAN's elastic constants, Slack's was typically off by a factor of 2.6, either way. The ground state's own program gives the stresses. Our own scripts fit the elastic constants to them, and apply the published formulas."}, "caution": "Some of these results are doubtful; see the notes after them.", "values": {"longitudinal_sound_speed_of_a_polycrystal_in_km/s": 5.54, "shear_sound_speed_of_a_polycrystal_in_km/s": 3.29, "Debye_mean_of_the_sound_speeds_in_km/s": 3.64, "highest_sound_speed_in_any_direction_in_km/s": 5.6, "lowest_sound_speed_in_any_direction_in_km/s": 3.19, "acoustic_impedance_of_a_polycrystal_in_MRayl": 30.1, "Debye_temperature_from_the_elastic_constants_in_K": 420, "least_lattice_thermal_conductivity_at_300_K_by_Cahill's_model_in_W/(m_K)": 0.9, "lattice_thermal_conductivity_at_300_K_by_Slack's_formula_in_W/(m_K)": null}, "structure": {"cell": {"a": 5.395, "c": 4.102}, "sites": [["Ce", "1a", 0, 0, 0], ["Ni", "2c", "1/3", "2/3", 0], ["Al", "3g", 0.5, 0, 0.5]], "relaxed_in": "vdW-DF2", "starting_structure": "a calculated one from the Materials Project"}, "notes_on_the_results": {"notes": ["Sound, from the elastic constants by VASP's vdW-DF2: in a polycrystal 5.54 km/s lengthwise and 3.29 in shear, from a bulk modulus of 88.2 GPa, a shear modulus of 58.9 GPa and a density of 5.43 g/cm³. Its acoustic impedance is 30.1 MRayl.", "The three waves' speeds in km/s are 5.49, 3.45 and 3.19 along a; 5.41, 3.45 and 3.45 along c. Over all directions they range from 3.19 to 5.60.", "Debye temperature: 420 K, from a mean speed of 3.64 km/s, which is over the single crystal's directions and weights the slowest waves most.", "Cahill's model gives 0.90 W/(m K) at 300 K for the conductivity that its lattice would have as a glass, which is roughly the least that it could have.", "In vdW-DF2 it is a metal, whose electrons carry and scatter heat, so Slack's estimate is left out.", "The constants are rough, as the different strains' results disagree by up to 15 GPa."], "on_the_method": {"caveats": ["The constants are rough, as the different strains' results disagree by up to 15 GPa."]}}, "run_times": {"this_calculation": ["The learned potential PET-OMat, finite-difference Hessian to precondition DFT's relaxation, 4 runs (6 atoms): 1 to 10 s each on 4 vCPUs (Intel Xeon), summing to 21 s.", "VASP, vdW-DF2 relaxation in a fixed cell for the elastic constants, 4 runs (6 atoms, 2,873 k-points): from 15 min (1 step) to 2.2 h (2 steps) on 16 vCPUs, summing to 4.1 h.", "Together these used 66 vCPU-hours."]}}